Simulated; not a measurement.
{"formula": "Ba4PdZn3", "space_group": "Pmm2", "property": "optical response and colour of a metal", "method": {"name": "r²SCAN", "program": "dft", "known_error": "In our tests on 21 metals, its reflectance near 633 nm missed the measured one by 4 percentage points in the median, but by 19 to 28 in copper, TiN and AuAl₂, and in an earlier test by 38 in VN."}, "notes": ["The spectrum is that of independent particles, without local fields or spin–orbit coupling. The free electrons' damping isn't calculated, but taken as 0.1 eV. The transitions between bands are smeared by 0.1 eV, and their lifetimes, which would smooth peaks and dips, are left out.", "A reflectance is a flat surface's at normal incidence, and the colour is that of its mirror reflection in daylight. They and ε are means over polarisations. The film is free-standing and has that mean ε, and the sunlight is AM1.5G. The sphere is far smaller than the wavelength, and a value for a range is a mean over photon energy. The dip is the lowest clear local minimum from 390 to 750 nm, and its place is only rough.", "The lowest plasmon is taken as the first energy at which ε₁ rises through zero with an ε₂ under 2, or under 5 if that zero is sharp. The strongest peak of energy loss can lie far higher."], "structure": {"cell": {"a": 4.73, "b": 4.766, "c": 12.274}, "sites": [["Ba", "1a", 0, 0, 0], ["Ba", "1b", 0, 0.5, 0.4799], ["Ba", "1c", 0.5, 0, 0.7081], ["Ba", "1d", 0.5, 0.5, 0.2087], ["Pd", "1a", 0, 0, 0.301], ["Zn", "1b", 0, 0.5, 0.8024], ["Zn", "1c", 0.5, 0, 0.3977], ["Zn", "1d", 0.5, 0.5, 0.9056]], "relaxed_in": "r²SCAN", "starting_structure": "a calculated one from the Alexandria database"}, "values": {"unscreened_plasma_energy_of_free_electrons_eV": 2.59, "least_unscreened_plasma_energy_over_polarisations_eV": 1.49, "polarisation_of_plasmon_and_onset": "along a", "lowest_plasmon_eV": 6.9, "interband_onset_eV": null, "reflectance_percent": {"450 nm": 35, "550 nm": 55, "633 nm": 60, "650 nm": 61}, "permittivity_at_633_nm": {"ε1": -6.7, "ε2": 9.8}, "dip_in_reflectance": {"wavelength_nm": 450, "reflectance_percent": 35}, "interband_ε2": {"0.5 eV": 65, "0.75 eV": 40, "1 eV": 29, "1.25 eV": 23, "1.5 eV": 17, "2 eV": 9.3, "3 eV": 7.6, "5 eV": 3.7}, "plasmonic_quality_−ε1/ε2_at_633_nm": 0.68, "colour_CIELAB": {"L*": 79, "a*": -1, "b*": 18, "C*": 18}, "sunlight_absorbed_by_an_opaque_piece_percent": 41, "daylight_through_a_10_nm_film_percent": 47, "width_of_hyperbolic_range_eV": 0.0, "absorption_of_a_small_sphere_in_water_um2_per_um3": {"400 to 700 nm": 33, "700 to 1350 nm": 6.8}, "mean_interband_ε2_from_800_to_2500_nm": 32}, "ground_state": {"method": "r²SCAN", "program": "dft", "energy_above_hull_meV_per_atom": 33, "magnetic_order": "none"}, "notes_on_the_results": {"notes": ["The free electrons' plasma energy is 2.59 eV (3.1 along a, 2.9 along b and 1.5 along c). The plasmon is given for light polarised along a, where the crystal conducts best. With the transitions between bands, the lowest plasmon lies at 6.90 eV, where that polarisation's ε₁ rises through zero and ε₂, with the free electrons' part, is 1.5. By axis, the lowest plasmons are: 6.90 eV along a, none under 8 eV (a zero at 2.72 eV is too damped) along b and 7.14 eV (a zero at 0.11 eV is too damped) along c.", "Up to 8 eV, the mean ε₂ of the transitions between bands has a local peak of 7.7 at 3.1 eV. For light polarised along a, the ε₂ of the transitions between bands is already over 1 at 0.3 eV, the lowest energy that is looked at, so no onset is given. A clear window, in which it stays under 1 just above the plasmon, is looked for only where the plasmon lies under 5 eV.", "At 633 nm, depending on the polarisation, it reflects 63% along a, 59% along b and 59% along c, a contrast of 4 points.", "Between 0.5 and 5 eV, a small sphere of it in water absorbs with its most prominent peak at 4.36 eV, where its cross-section for each volume is 110 μm² per μm³ and ε is −2.4 + 2.7i for the polarisation that absorbs most. The sphere's plasmon needs ε₁ near −3.5 and a small ε₂.", "From 0.3 eV, the lowest energy that is looked at, to 1.00 eV, ε₁ is negative for one polarisation and positive for another, and that is the widest of several such stretches. But to count as hyperbolic it has to be larger in size than ε₂ in both, and no such range is 0.05 eV wide. Within that stretch it comes nearest at 0.34 eV, where ε is −72 + 140i along a, −29 + 85i along b and 35 + 68i along c."]}, "run_times": {"this_property": ["r²SCAN single point with independent-particle optics (8 atoms, 240 k-points, 99 empty bands): 41 min on 4 vCPUs (AMD EPYC)."]}}